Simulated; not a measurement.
{"formula": "K3NaRu2O8", "space_group": "C2/c", "property": "electric field gradients and quadrupole couplings", "method": {"name": "r²SCAN", "program": "dft", "known_error": "In our tests on 74 crystals, none a known magnet or with a U, 83 quadrupole couplings lay typically 10% from the measured ones, but small ones can be far off, and in four salts with nearly degenerate d orbitals Fe's Mössbauer splittings were mostly 1.6 to 3 times too large."}, "notes": ["The gradients are for atoms at rest. Vzz is the tensor's principal value of largest size. A coupling is the size of eQVzz/h, for the isotope's tabulated quadrupole moment Q (Stone, IAEA, INDC(NDS)-0833, 2021). A site's number counts its element's sites in the structure's order.", "The gradients are those of the magnetic state, whose order, uneven filling of the orbitals or slight distortion can give a site a gradient or an asymmetry that the structure's symmetry forbids. Where it makes a site's atoms differ, the largest is given. An NQR line leaves out the hyperfine field of that order, which would split it.", "The remaining notes are on the crystal's structure and ground state.", "r²SCAN can choose the wrong magnetic order, or give one to a crystal that really has none."], "caution": "Some of these results are doubtful; see the notes after them.", "values": {"sites": {"K1": {"Vzz_1e21_V_per_m2": 1.27, "asymmetry": 0.65, "isotope": "39K", "quadrupole_coupling_size_MHz": 1.85, "highest_NQR_line_MHz": 0.991}, "K2": {"Vzz_1e21_V_per_m2": -1.41, "asymmetry": 0.41, "isotope": "39K", "quadrupole_coupling_size_MHz": 2.06, "highest_NQR_line_MHz": 1.06}, "Na": {"Vzz_1e21_V_per_m2": -0.49, "asymmetry": 0.58, "Vzz_axis": "at 41° to its shortest bond (to O)", "isotope": "23Na", "quadrupole_coupling_size_MHz": 1.24, "highest_NQR_line_MHz": 0.655}, "Ru": {"Vzz_1e21_V_per_m2": 2.26, "asymmetry": 0.86, "isotope": "101Ru", "quadrupole_coupling_size_MHz": 25.1, "highest_NQR_line_MHz": 6.79}, "O1": {"Vzz_1e21_V_per_m2": 8.69, "asymmetry": 0.23, "isotope": "17O", "quadrupole_coupling_size_MHz": 5.38, "highest_NQR_line_MHz": 1.6}, "O2": {"Vzz_1e21_V_per_m2": 10.6, "asymmetry": 0.02, "isotope": "17O", "quadrupole_coupling_size_MHz": 6.58, "highest_NQR_line_MHz": 1.98}, "O3": {"Vzz_1e21_V_per_m2": 8.35, "asymmetry": 0.27, "isotope": "17O", "quadrupole_coupling_size_MHz": 5.17, "highest_NQR_line_MHz": 1.53}, "O4": {"Vzz_1e21_V_per_m2": 9.14, "asymmetry": 0.2, "isotope": "17O", "quadrupole_coupling_size_MHz": 5.66, "highest_NQR_line_MHz": 1.68}}}, "structure": {"cell": {"a": 10.244, "b": 5.958, "c": 15.145, "beta": 91.42}, "sites": [["K", "4e", 0, 0.0672, 0.25], ["K", "8f", 0.1706, 0.4705, 0.9188], ["Na", "4a", 0, 0, 0], ["Ru", "8f", 0.1648, 0.4749, 0.6427], ["O", "8f", 0.0677, 0.2336, 0.6234], ["O", "8f", 0.0836, 0.305, 0.0824], ["O", "8f", 0.1818, 0.4316, 0.2521], ["O", "8f", 0.1851, 0.0481, 0.4128]], "relaxed_in": "r²SCAN", "starting_structure": "a calculated one from the Materials Project"}, "ground_state": {"method": "r²SCAN", "program": "dft", "energy_above_hull_meV_per_atom": 21, "magnetic_order": "antiferromagnetic"}, "notes_on_the_results": {"notes": ["Where the asymmetry is near 1, Vzz's sign and axis say little.", "The remaining notes are on the crystal's structure and ground state.", "Without a U, the gap in r²SCAN of a compound with moments on an open d shell can be several times too narrow.", "The ground state leaves out spin–orbit coupling, which is strong on Ru, and can change or remove the moments, and with them the order and any gap."]}, "run_times": {"this_property": ["r²SCAN single point with electric field gradients (56 atoms, 48 k-points, spin-polarised): 1.9 min on 16 vCPUs (AMD EPYC)."]}}